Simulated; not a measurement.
{"step": "SiHOH* → OH* + SiH*", "face": "Mo₃Si(110)", "about": "Part of a network of reactions for the thermal atomic layer deposition of Mo3Si on itself. The slab was cut from the crystal at rev-vdW-DF2's lattice (a = 4.891 Å), and is 6.7 Å thick, with its lowest 44% of atoms held and Si outermost. In rev-vdW-DF2 it had the lowest surface energy of 15 endings of 5 low-index faces that aren't polar, each in its smallest cell, at chemical potentials midway between those of the film's equilibria with its two neighbouring solids. In rev-vdW-DF2's tests of this slab with Cl, CO and an adatom, a finer k-mesh than the energies' moved an energy of adsorption by up to 0.008 eV (0.5%), a wider cell (where the site was the same) by 0.005 eV (0.3%), and more held layers by 0.05 eV (3.1%), where the percentages are of those energies' mean size.", "method": "Plane-wave PAW DFT in our DFT code. rev-vdW-DF2 made the structures and vibrations, from starts that learned potentials proposed, and r²SCAN+rVV10, optB88-vdW and RPBE are single points on those structures. optB88-vdW is close kin to rev-vdW-DF2, so their agreement shows little, and RPBE has no dispersion, so it binds large fragments too weakly. A star marks what is adsorbed. Each fragment is alone in its cell on a clean face, where a film that grows is crowded and rough. Energies are electronic, with no zero-point energy unless they say so. The slab is Mo48Si24, with its lowest 32 atoms held, in a cell of 1.35 nm² by 22.5 Å, with a dipole correction. Its k-mesh is 2×2 shifted for structures and 3×3 shifted for energies, which are extrapolated from a Gaussian smearing of 0.2 eV. Each energy had a search for lower electronic states. rev-vdW-DF2's also tested for a magnet, and the other methods have spin only where it found one. Wavenumbers are with the slab held still, so by the reduced mass the stretch of a bond to one of its atoms is too low, by up to about half where that atom is much the lighter. Reactants and products are each at their lowest found, and apart, from runs that aren't among those timed here. Atoms count as bonded within 1.22 times the sum of their covalent radii plus 0.1 Å, and hollows of different stacking aren't told apart.", "search": "The learned potential PET-MAD began 18 scans and 40 guesses with the bonds half made, and refined the lowest, which it also tried at 24 other places. Another learned potential climbed from 32 copies of the lowest tops. DFT tried 3 of the lowest paths, and a lower one may exist. Moves between sites and conformers are taken to be faster than the step. One calculator jumped between all these structures, which is the likely cause of any warning on its trajectory's energy.", "known_errors": ["Against 15 barriers of small molecules on Ru, Rh, Ir and NiAl, derived from measurements (three are those of functionals that match molecular beams, one of them RPBE), the mean absolute error was 0.41 eV (46% of the mean size) in rev-vdW-DF2, 0.50 (55%) in r²SCAN+rVV10, 0.35 (39%) in optB88-vdW and 0.16 (18%) in RPBE. On average rev-vdW-DF2 put the 7 from the gas 0.56 eV (77%) too low, the 5 splittings on the surface 0.29 eV (31%) too low and the 3 recombinations 0.28 eV (22%) too high. In rev-vdW-DF2, 29 differences between them of over 0.2 eV (0.87 on average) were 58% off, and 86% had the right sign. So rev-vdW-DF2 missed our pass mark (0.2 eV and 25%, with differences under 50% off and 85% right in sign). RPBE met it. Trends between faces are barely tested. No measured case had a halogen, a precursor or a large ligand, or was on Mo or a silicide.", "A random 162 steps were searched again on PET-MAD alone, about three times as hard and from another seed. In rev-vdW-DF2 its top was over 0.1 eV lower (about 14% of a typical barrier) in 24, and that much higher in 11. Only 10 of the lower ones were converged saddles that lead to the products, and those were at most 0.5 eV lower.", "As a test of the program alone, VASP made r²SCAN+rVV10 single points on the same structures for 1099 steps of smaller fragments without spin. Its barriers differed from our DFT code's by a mean 0.004 eV (0.6% of their mean size), and by at most 0.03."], "outcome": "The top is a saddle that was converged on DFT's forces, with a negative curvature along its mode. DFT relaxations from its two sides gave the structures before and after it. Those could stop at 0.05 eV/Å, so either may be a shelf and no true minimum.", "top_above_the_reactants_eV": {"rev-vdW-DF2": 0.48, "r²SCAN+rVV10": 0.55, "optB88-vdW": 0.46, "RPBE": 0.55, "range": "0.09 eV, 18% of their mean size (0.09 eV without RPBE)"}, "reaction_energy_eV": {"rev-vdW-DF2": 0.27, "r²SCAN+rVV10": 0.31, "optB88-vdW": 0.24, "RPBE": 0.28, "range": "0.07 eV, 25% of their mean size (0.07 eV without RPBE)", "signs": "agree"}, "rates": {"about": "By transition-state theory, at kT/h over the highest in free energy of the top and the two sides, with no tunnelling, diffusion or count of equivalent paths. Where two fragments meet, a constant is per site, and is to be multiplied by both coverages. The adsorbate's atoms vibrate harmonically on a rigid slab, with imaginary modes and those under 50 cm⁻¹ raised to that, which understates the entropy of what is loosely bound.", "°C": [200, 300, 400], "forward": {"rev-vdW-DF2_zero_point_change_to_the_top_eV": -0.02, "rev-vdW-DF2_prefactor_over_the_top_at_300_°C_per_s": "2.4e+12", "log10_rate_constant_per_s": {"rev-vdW-DF2": [7.5, 8.4, 9.0], "r²SCAN+rVV10": [6.8, 7.8, 8.5], "optB88-vdW": [7.7, 8.5, 9.1], "RPBE": [6.7, 7.7, 8.4], "range": [1.0, 0.8, 0.7], "range_without_RPBE": [0.9, 0.7, 0.6]}}, "backward": {"rev-vdW-DF2_zero_point_change_to_the_top_eV": 0.02, "rev-vdW-DF2_prefactor_over_the_top_at_300_°C_per_s": "1.1e+12", "log10_rate_constant_per_s": {"rev-vdW-DF2": [9.7, 10.1, 10.3], "r²SCAN+rVV10": [9.4, 9.9, 10.2], "optB88-vdW": [9.5, 10.0, 10.3], "RPBE": [9.0, 9.5, 9.9], "range": [0.7, 0.6, 0.4], "range_without_RPBE": [0.3, 0.2, 0.1]}}}, "in_rev-vdW-DF2": {"apart": {"SiHOH*": "Si to 2 Mo and 2 Si; H to 1 Mo", "OH*": "O to 1 Si", "SiH*": "Si to 2 Mo and 2 Si"}, "along_the_path": {"before": {"eV_against_the_top_on_the_structures_mesh": 0.0, "parting_O1–Si3_Å": 2.05, "bonded": "O to 1 Si; Si to 2 Mo and 2 Si"}, "top": {"eV_against_the_top_on_the_structures_mesh": 0.0, "parting_O1–Si3_Å": 2.15, "bonded": "O to 1 Si; Si to 2 Mo and 2 Si"}, "after": {"eV_against_the_top_on_the_structures_mesh": -0.22, "parting_O1–Si3_Å": 3.12, "bonded": "O to 1 Mo and 1 Si; Si to 2 Mo and 2 Si"}}, "at_the_top": {"bonds_to_the_slab_Å": {"O1–Si(s)": [1.79], "Si3–Mo(s)": [2.5, 2.52], "Si3–Si(s)": [2.54, 2.56]}, "own_bonds_Å": {"O1–H2": 0.98, "O1–Si3": 2.15, "Si3–H4": 1.49}, "bader_charge_e": -0.67, "bader_charges_e": {"O1": -1.38, "H2": 0.56, "Si3": 0.76, "H4": -0.61}, "work_function_eV": {"clean": 4.7, "with_it": 4.55}, "d_band_centre_of_the_bonded_atoms_when_clean_eV": -0.28, "largest_move_of_a_slab_atom_Å": 0.14, "wavenumbers_cm-1": "21i 129 187 193 344 428 477 571 680 837 2128 3591", "structure_Å": "O1 0.00 0.00 1.85; H2 0.82 0.36 2.25; Si3 0.09 -2.10 1.41; H4 0.17 -2.49 2.85; Si(s) -0.01 0.08 0.06; Mo(s) -1.53 -2.19 -0.52; Mo(s) 1.60 -1.97 -0.59; Si(s) 0.03 -4.22 0.01"}}, "run_times": ["a search for a fragment's poses with the learned potential PET-MAD (76 atoms): 167 s on 16 vCPUs (Intel Xeon).", "a search for a step's saddles with the learned potential PET-MAD (76 atoms): 939 s on 16 vCPUs (AMD EPYC).", "rev-vdW-DF2 search for a saddle and its ends in our DFT code, with the learned potential PET-MAD choosing the steps (76 atoms): 810 s on 16 vCPUs (AMD EPYC).", "rev-vdW-DF2 relaxation of a slab in our DFT code (72 atoms): 31 s on 16 vCPUs (AMD EPYC).", "rev-vdW-DF2 single point on a slab in our DFT code, with a search for lower electronic states, 3 runs (72 to 76 atoms): 19 to 339 s each on 16 vCPUs (AMD EPYC).", "r²SCAN+rVV10 single point on a slab in our DFT code, with a search for lower electronic states, 2 runs (72 to 76 atoms): 95 to 192 s each on 16 vCPUs (AMD EPYC).", "optB88-vdW single point on a slab in our DFT code, with a search for lower electronic states, 2 runs (72 to 76 atoms): 30 to 77 s each on 16 vCPUs (AMD EPYC).", "RPBE single point on a slab in our DFT code, with a search for lower electronic states, 2 runs (72 to 76 atoms): 39 to 54 s each on 16 vCPUs (AMD EPYC).", "searches for saddles and their ends with a learned potential, and not DFT (76 atoms): 18 s on one shared H100.", "rev-vdW-DF2 force constants of an adsorbate by finite differences in our DFT code (76 atoms): 530 s on 16 vCPUs (AMD EPYC)."]}